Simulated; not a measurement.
{"series": "Binding of C₂O₄²⁻, to give M(II) with 2 × oxalate, at a net charge of −2", "what_changes": "the element M", "about": "These values are gathered from the members' own records, and the series may have further members that aren't given here. A pair of members is compared in the methods that have both. The methods disagree on it if two put it in opposite orders, each by more than any stated margin, and it's otherwise too close to tell if one is within that margin. Signs are counted likewise. A percentage is null where the mean size is within the margin. Agreement between methods doesn't show that they're right.", "quantities": [{"quantity": "log₁₀ K of binding, with 12 outer waters", "methods_and_checks": ["Single points in def2-TZVPD and SMD water, with any CCSD(T) in a local approximation (DLPNO) and near its basis limit, on B3LYP-D4's structures and vibrations of the lowest forms that a learned potential proposed, at 25 °C. Any CCSD(T) has ωB97M-V's outer waters. All methods share their arrangements, which scatter by about 6 kJ/mol a solute, so small differences between members may be chance. Against 553 binding constants that were measured, or follow from measured constants, ωB97M-V's values with 12 outer waters were 2.5 powers of ten off on average (50% of their mean size), with a mean error of +1.8. The other methods' average misses were: PBE0-D3(BJ) 3.3, r²SCAN-D4 2.9, CCSD(T) 2.5 (on 131). Between like-charged cases that differ only in the ion or the ligand, the 2741 changes were off by 67% of their measured mean size, and 92% of the 1754 of a power of ten or more had the right sign. Within one oxidation state, the 2708 changes were off by 67% of their measured mean size, and 92% of the 1736 of a power of ten or more had the right sign. The check of ωB97M-V, whose marks were 2 powers of ten, 50% and 85%, was missed."], "members": [{"member": "Mn", "note": "[Mn(C₂O₄)(H₂O)₄] + C₂O₄²⁻ ⇌ [Mn(C₂O₄)₂(H₂O)₂]²⁻ + 2 H₂O.", "ωB97M-V": 3.3, "PBE0-D3(BJ)": 3.3, "r²SCAN-D4": 2.7}, {"member": "Fe", "note": "[Fe(C₂O₄)(H₂O)₄] + C₂O₄²⁻ ⇌ [Fe(C₂O₄)₂(H₂O)₂]²⁻ + 2 H₂O.", "ωB97M-V": 3.5, "PBE0-D3(BJ)": 4.0, "r²SCAN-D4": 4.3}, {"member": "Co", "note": "[Co(C₂O₄)(H₂O)₄] + C₂O₄²⁻ ⇌ [Co(C₂O₄)₂(H₂O)₂]²⁻ + 2 H₂O.", "ωB97M-V": 2.6, "PBE0-D3(BJ)": 2.1, "r²SCAN-D4": 1.7}, {"member": "Ni", "note": "[Ni(C₂O₄)(H₂O)₄] + C₂O₄²⁻ ⇌ [Ni(C₂O₄)₂(H₂O)₂]²⁻ + 2 H₂O.", "ωB97M-V": 4.0, "PBE0-D3(BJ)": 4.9, "r²SCAN-D4": 3.8}, {"member": "Cu", "note": "[Cu(C₂O₄)(H₂O)₄] + C₂O₄²⁻ ⇌ [Cu(C₂O₄)₂(H₂O)]²⁻ + 3 H₂O.", "ωB97M-V": 3.8, "PBE0-D3(BJ)": 5.8, "r²SCAN-D4": 4.9}, {"member": "Zn", "note": "[Zn(C₂O₄)(H₂O)₄] + C₂O₄²⁻ ⇌ [Zn(C₂O₄)₂(H₂O)]²⁻ + 3 H₂O.", "ωB97M-V": 3.6, "PBE0-D3(BJ)": 5.6, "r²SCAN-D4": 3.5, "CCSD(T)": 5.1}, {"member": "Ru", "note": "[Ru(C₂O₄)(H₂O)₄] + C₂O₄²⁻ ⇌ [Ru(C₂O₄)₂(H₂O)₂]²⁻ + 2 H₂O.", "ωB97M-V": 4.5, "PBE0-D3(BJ)": 4.2, "r²SCAN-D4": 5.6, "CCSD(T)": 5.5}, {"member": "Pd", "note": "[Pd(C₂O₄)(H₂O)₂] + C₂O₄²⁻ ⇌ [Pd(C₂O₄)₂]²⁻ + 2 H₂O.", "ωB97M-V": 4.8, "PBE0-D3(BJ)": 4.9, "r²SCAN-D4": 4.4, "CCSD(T)": 5.2}, {"member": "Cd", "note": "[Cd(C₂O₄)(H₂O)₄] + C₂O₄²⁻ ⇌ [Cd(C₂O₄)₂(H₂O)₂]²⁻ + 2 H₂O.", "ωB97M-V": 2.0, "PBE0-D3(BJ)": 1.4, "r²SCAN-D4": 0.7, "CCSD(T)": 2.8}, {"member": "Sn", "note": "[Sn(C₂O₄)(H₂O)₂] + C₂O₄²⁻ ⇌ [Sn(C₂O₄)₂]²⁻ + 2 H₂O.", "ωB97M-V": 8.4, "PBE0-D3(BJ)": 7.9, "r²SCAN-D4": 8.6, "CCSD(T)": 9.3}, {"member": "Pt", "note": "[Pt(C₂O₄)(H₂O)₂] + C₂O₄²⁻ ⇌ [Pt(C₂O₄)₂]²⁻ + 2 H₂O.", "ωB97M-V": 4.9, "PBE0-D3(BJ)": 4.7, "r²SCAN-D4": 4.7, "CCSD(T)": 5.6}, {"member": "Hg", "note": "[Hg(C₂O₄)(H₂O)₃] + C₂O₄²⁻ ⇌ [Hg(C₂O₄)₂(H₂O)₃]²⁻.", "ωB97M-V": 2.4, "PBE0-D3(BJ)": 2.1, "r²SCAN-D4": 2.2}, {"member": "Pb", "note": "[Pb(C₂O₄)(H₂O)₃] + C₂O₄²⁻ ⇌ [Pb(C₂O₄)₂(H₂O)]²⁻ + 2 H₂O.", "ωB97M-V": 1.8, "PBE0-D3(BJ)": 1.9, "r²SCAN-D4": 1.2}], "agreement": {"margin": 0.5, "all methods": {"on_each_member's_sign": {"agree": 13, "disagree": 0}, "on_each_pair's_order": {"agree": 48, "disagree": 9, "too_close_to_tell": 21}}, "PBE0-D3(BJ) against ωB97M-V": {"on_each_member's_sign": {"agree": 13, "disagree": 0}, "on_each_pair's_order": {"agree": 51, "disagree": 6, "too_close_to_tell": 21}, "mean_difference": 0.246, "mean_absolute_difference_as_percent_of_the_mean_size": 16.1, "mean_absolute_difference_in_changes_between_members_as_percent_of_their_mean_size": 52.3}, "r²SCAN-D4 against ωB97M-V": {"on_each_member's_sign": {"agree": 13, "disagree": 0}, "on_each_pair's_order": {"agree": 56, "disagree": 0, "too_close_to_tell": 22}, "mean_difference": -0.1, "mean_absolute_difference_as_percent_of_the_mean_size": 15.5, "mean_absolute_difference_in_changes_between_members_as_percent_of_their_mean_size": 46.4}, "CCSD(T) against ωB97M-V": {"on_each_member's_sign": {"agree": 6, "disagree": 0}, "on_each_pair's_order": {"agree": 9, "disagree": 0, "too_close_to_tell": 6}, "mean_difference": 0.883, "mean_absolute_difference_as_percent_of_the_mean_size": 18.8, "mean_absolute_difference_in_changes_between_members_as_percent_of_their_mean_size": 18.0}}}, {"quantity": "log₁₀ K of binding, with no outer waters", "methods_and_checks": ["Single points in def2-TZVPD and SMD water, with any CCSD(T) in a local approximation (DLPNO) and near its basis limit, on B3LYP-D4's structures and vibrations of the lowest forms that a learned potential proposed, at 25 °C. Each species' form was chosen by ωB97M-V, allowing for outer waters, and so needn't be its lowest without them, or in another method. Against 553 binding constants that were measured, or follow from measured constants, ωB97M-V's values with no outer waters were 9.3 powers of ten off on average (185% of their mean size), with a mean error of +9.3. The other methods' average misses were: PBE0-D3(BJ) 10.0, r²SCAN-D4 10.1, LC-ωPBE-D3(BJ) 10.4, CCSD(T) 9.1 (on 188). Between like-charged cases that differ only in the ion or the ligand, the 2741 changes were off by 121% of their measured mean size, and 93% of the 1754 of a power of ten or more had the right sign. Within one oxidation state, the 2708 changes were off by 120% of their measured mean size, and 93% of the 1736 of a power of ten or more had the right sign. The check of ωB97M-V, whose marks were 2 powers of ten, 50% and 85%, was missed."], "members": [{"member": "Mn", "note": "[Mn(C₂O₄)(H₂O)₄] + C₂O₄²⁻ ⇌ [Mn(C₂O₄)₂(H₂O)₂]²⁻ + 2 H₂O.", "ωB97M-V": 8.7, "PBE0-D3(BJ)": 8.3, "r²SCAN-D4": 8.6, "LC-ωPBE-D3(BJ)": 8.9}, {"member": "Fe", "note": "[Fe(C₂O₄)(H₂O)₄] + C₂O₄²⁻ ⇌ [Fe(C₂O₄)₂(H₂O)₂]²⁻ + 2 H₂O.", "ωB97M-V": 10.3, "PBE0-D3(BJ)": 9.8, "r²SCAN-D4": 10.4, "LC-ωPBE-D3(BJ)": 10.4}, {"member": "Co", "note": "[Co(C₂O₄)(H₂O)₄] + C₂O₄²⁻ ⇌ [Co(C₂O₄)₂(H₂O)₂]²⁻ + 2 H₂O.", "ωB97M-V": 9.9, "PBE0-D3(BJ)": 9.4, "r²SCAN-D4": 10.0, "LC-ωPBE-D3(BJ)": 10.1}, {"member": "Ni", "note": "[Ni(C₂O₄)(H₂O)₄] + C₂O₄²⁻ ⇌ [Ni(C₂O₄)₂(H₂O)₂]²⁻ + 2 H₂O.", "ωB97M-V": 10.7, "PBE0-D3(BJ)": 10.1, "r²SCAN-D4": 10.8, "LC-ωPBE-D3(BJ)": 10.8}, {"member": "Cu", "note": "[Cu(C₂O₄)(H₂O)₄] + C₂O₄²⁻ ⇌ [Cu(C₂O₄)₂(H₂O)]²⁻ + 3 H₂O.", "ωB97M-V": 14.2, "PBE0-D3(BJ)": 14.7, "r²SCAN-D4": 15.0, "LC-ωPBE-D3(BJ)": 15.8}, {"member": "Zn", "note": "[Zn(C₂O₄)(H₂O)₄] + C₂O₄²⁻ ⇌ [Zn(C₂O₄)₂(H₂O)]²⁻ + 3 H₂O.", "ωB97M-V": 11.7, "PBE0-D3(BJ)": 12.1, "r²SCAN-D4": 11.2, "LC-ωPBE-D3(BJ)": 13.1, "CCSD(T)": 13.3}, {"member": "Ru", "note": "[Ru(C₂O₄)(H₂O)₄] + C₂O₄²⁻ ⇌ [Ru(C₂O₄)₂(H₂O)₂]²⁻ + 2 H₂O.", "ωB97M-V": 11.2, "PBE0-D3(BJ)": 11.0, "r²SCAN-D4": 13.2, "LC-ωPBE-D3(BJ)": 10.7, "CCSD(T)": 12.2}, {"member": "Pd", "note": "[Pd(C₂O₄)(H₂O)₂] + C₂O₄²⁻ ⇌ [Pd(C₂O₄)₂]²⁻ + 2 H₂O.", "ωB97M-V": 16.0, "PBE0-D3(BJ)": 16.5, "r²SCAN-D4": 17.7, "LC-ωPBE-D3(BJ)": 16.4, "CCSD(T)": 16.4}, {"member": "Cd", "note": "[Cd(C₂O₄)(H₂O)₄] + C₂O₄²⁻ ⇌ [Cd(C₂O₄)₂(H₂O)₂]²⁻ + 2 H₂O.", "ωB97M-V": 9.4, "PBE0-D3(BJ)": 8.9, "r²SCAN-D4": 9.3, "LC-ωPBE-D3(BJ)": 9.6, "CCSD(T)": 10.2}, {"member": "Sn", "note": "[Sn(C₂O₄)(H₂O)₂] + C₂O₄²⁻ ⇌ [Sn(C₂O₄)₂]²⁻ + 2 H₂O.", "ωB97M-V": 12.8, "PBE0-D3(BJ)": 12.2, "r²SCAN-D4": 13.0, "LC-ωPBE-D3(BJ)": 12.9, "CCSD(T)": 13.7}, {"member": "Pt", "note": "[Pt(C₂O₄)(H₂O)₂] + C₂O₄²⁻ ⇌ [Pt(C₂O₄)₂]²⁻ + 2 H₂O.", "ωB97M-V": 18.2, "PBE0-D3(BJ)": 18.9, "r²SCAN-D4": 20.0, "LC-ωPBE-D3(BJ)": 18.8, "CCSD(T)": 18.9}, {"member": "Hg", "note": "[Hg(C₂O₄)(H₂O)₃] + C₂O₄²⁻ ⇌ [Hg(C₂O₄)₂(H₂O)₂]²⁻ + H₂O.", "ωB97M-V": 8.5, "PBE0-D3(BJ)": 9.3, "r²SCAN-D4": 10.6, "LC-ωPBE-D3(BJ)": 8.4, "CCSD(T)": 10.0}, {"member": "Pb", "note": "[Pb(C₂O₄)(H₂O)₂] + C₂O₄²⁻ ⇌ [Pb(C₂O₄)₂]²⁻ + 2 H₂O.", "ωB97M-V": 8.4, "PBE0-D3(BJ)": 8.0, "r²SCAN-D4": 8.5, "LC-ωPBE-D3(BJ)": 8.7, "CCSD(T)": 8.8}], "agreement": {"margin": 0.5, "all methods": {"on_each_member's_sign": {"agree": 13, "disagree": 0}, "on_each_pair's_order": {"agree": 62, "disagree": 3, "too_close_to_tell": 13}}, "PBE0-D3(BJ) against ωB97M-V": {"on_each_member's_sign": {"agree": 13, "disagree": 0}, "on_each_pair's_order": {"agree": 66, "disagree": 0, "too_close_to_tell": 12}, "mean_difference": -0.0615, "mean_absolute_difference_as_percent_of_the_mean_size": 4.4, "mean_absolute_difference_in_changes_between_members_as_percent_of_their_mean_size": 18.0}, "r²SCAN-D4 against ωB97M-V": {"on_each_member's_sign": {"agree": 13, "disagree": 0}, "on_each_pair's_order": {"agree": 64, "disagree": 2, "too_close_to_tell": 12}, "mean_difference": 0.638, "mean_absolute_difference_as_percent_of_the_mean_size": 6.5, "mean_absolute_difference_in_changes_between_members_as_percent_of_their_mean_size": 30.1}, "LC-ωPBE-D3(BJ) against ωB97M-V": {"on_each_member's_sign": {"agree": 13, "disagree": 0}, "on_each_pair's_order": {"agree": 68, "disagree": 0, "too_close_to_tell": 10}, "mean_difference": 0.354, "mean_absolute_difference_as_percent_of_the_mean_size": 3.9, "mean_absolute_difference_in_changes_between_members_as_percent_of_their_mean_size": 17.6}, "CCSD(T) against ωB97M-V": {"on_each_member's_sign": {"agree": 8, "disagree": 0}, "on_each_pair's_order": {"agree": 24, "disagree": 0, "too_close_to_tell": 4}, "mean_difference": 0.912, "mean_absolute_difference_as_percent_of_the_mean_size": 7.6, "mean_absolute_difference_in_changes_between_members_as_percent_of_their_mean_size": 12.8}}}, {"quantity": "the product's shortest bond from the centre to that ligand, in Å", "methods_and_checks": ["B3LYP-D4 in C-PCM water, with no outer waters. Each species' form was chosen by ωB97M-V, allowing for outer waters, and so needn't be its lowest without them, or in another method."], "members": [{"member": "Mn", "note": "In [Mn(C₂O₄)₂(H₂O)₂]²⁻.", "B3LYP-D4": 2.164}, {"member": "Fe", "note": "In [Fe(C₂O₄)₂(H₂O)₂]²⁻.", "B3LYP-D4": 2.089}, {"member": "Co", "note": "In [Co(C₂O₄)₂(H₂O)₂]²⁻.", "B3LYP-D4": 2.076}, {"member": "Ni", "note": "In [Ni(C₂O₄)₂(H₂O)₂]²⁻.", "B3LYP-D4": 2.04}, {"member": "Cu", "note": "In [Cu(C₂O₄)₂(H₂O)]²⁻.", "B3LYP-D4": 1.974}, {"member": "Zn", "note": "In [Zn(C₂O₄)₂(H₂O)]²⁻.", "B3LYP-D4": 2.031}, {"member": "Ru", "note": "In [Ru(C₂O₄)₂(H₂O)₂]²⁻.", "B3LYP-D4": 2.085}, {"member": "Pd", "note": "In [Pd(C₂O₄)₂]²⁻.", "B3LYP-D4": 2.024}, {"member": "Cd", "note": "In [Cd(C₂O₄)₂(H₂O)₂]²⁻.", "B3LYP-D4": 2.277}, {"member": "Sn", "note": "In [Sn(C₂O₄)₂]²⁻.", "B3LYP-D4": 2.219}, {"member": "Pt", "note": "In [Pt(C₂O₄)₂]²⁻.", "B3LYP-D4": 2.029}, {"member": "Hg", "note": "In [Hg(C₂O₄)₂(H₂O)₂]²⁻.", "B3LYP-D4": 2.149}, {"member": "Pb", "note": "In [Pb(C₂O₄)₂]²⁻.", "B3LYP-D4": 2.386}]}]}